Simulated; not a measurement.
{"step": "Mo(OH)* + H* → Mo* + H2O*", "face": "β-Mo₂N(001)", "about": "Part of a network of reactions for the thermal atomic layer deposition of Mo2N on itself. The slab was cut from the crystal at rev-vdW-DF2's lattice (a = 4.244, c = 7.987 Å), and is 10.3 Å thick, with its lowest 67% of atoms held and Mo and N outermost. In rev-vdW-DF2 it had the lowest surface energy of 12 endings with the film's own formula, of 8 low-index faces that aren't polar, each in its smallest cell. In rev-vdW-DF2's tests of this slab with Cl, CO and an adatom, a finer k-mesh than the energies' moved an energy of adsorption by up to 0.03 eV (1.3%), a wider cell (where the site was the same) by 0.01 eV (0.4%), and more held layers by 0.01 eV (0.6%), where the percentages are of those energies' mean size. In rev-vdW-DF2 3.5% of the bulk crystal's phonon modes are imaginary, down to 125i cm⁻¹, so it may distort, though this slab didn't. By that functional's static energies this ending would take up more N wherever the film is stable, so a lone fragment here binds to a face that would probably be partly covered. Vibrations are taken on a rigid slab, so by the reduced mass the stretch of a bond to one of its N, other than H's, can be a quarter or more too low. The film is taken to be this form of the crystal, though it may grow in another, or be amorphous.", "method": "Plane-wave PAW DFT in our DFT code. rev-vdW-DF2 made the structures and vibrations, from starts that learned potentials proposed, and r²SCAN+rVV10, optB88-vdW and RPBE are single points on those structures. optB88-vdW is close kin to rev-vdW-DF2, so their agreement shows little, and RPBE has no dispersion, so it binds large fragments too weakly. A star marks what is adsorbed. Each fragment is alone in its cell on a clean face, where a film that grows is crowded and rough. Energies are electronic, with no zero-point energy unless they say so. The slab is Mo72N36, with its lowest 72 atoms held, in a cell of 1.08 nm² by 27.5 Å, with a dipole correction. Its k-mesh is 2×2 shifted for structures and 3×3 shifted for energies, which are extrapolated from a Gaussian smearing of 0.2 eV. Each energy had a search for lower electronic states. rev-vdW-DF2's also tested for a magnet, and the other methods have spin only where it found one. Wavenumbers are with the slab held still, so by the reduced mass the stretch of a bond to one of its atoms is too low, by up to about half where that atom is much the lighter. Reactants and products are each at their lowest found, and apart, from runs that aren't among those timed here. Atoms count as bonded within 1.22 times the sum of their covalent radii plus 0.1 Å, and hollows of different stacking aren't told apart.", "search": "The learned potential PET-MAD began 36 scans and 80 guesses with the bonds half made, and refined the lowest. Another learned potential climbed from 32 copies of the lowest tops. DFT tried 1 of the lowest paths, and a lower one may exist. Moves between sites and conformers are taken to be faster than the step. One calculator jumped between all these structures, which is the likely cause of any warning on its trajectory's energy.", "known_errors": ["Against 15 barriers of small molecules on Ru, Rh, Ir and NiAl, derived from measurements (three are those of functionals that match molecular beams, one of them RPBE), the mean absolute error was 0.41 eV (46% of the mean size) in rev-vdW-DF2, 0.50 (55%) in r²SCAN+rVV10, 0.35 (39%) in optB88-vdW and 0.16 (18%) in RPBE. On average rev-vdW-DF2 put the 7 from the gas 0.56 eV (77%) too low, the 5 splittings on the surface 0.29 eV (31%) too low and the 3 recombinations 0.28 eV (22%) too high. In rev-vdW-DF2, 29 differences between them of over 0.2 eV (0.87 on average) were 58% off, and 86% had the right sign. So rev-vdW-DF2 missed our pass mark (0.2 eV and 25%, with differences under 50% off and 85% right in sign). RPBE met it. Trends between faces are barely tested. No measured case had a halogen, a precursor or a large ligand, or was on Mo or a silicide.", "In all 26 whole reactions that were checked against tabulated enthalpies (of metal halides, carbonyls and RuO₄), all four methods put the way from the gaseous precursor to the film too far uphill, by a mean 1.6 to 1.9 eV a molecule (47% to 57% of the mean size). Their spread doesn't show this error, and how it's shared among the steps is unknown.", "A random 162 steps were searched again on PET-MAD alone, about three times as hard and from another seed. In rev-vdW-DF2 its top was over 0.1 eV lower (about 14% of a typical barrier) in 24, and that much higher in 11. Only 10 of the lower ones were converged saddles that lead to the products, and those were at most 0.5 eV lower.", "As a test of the program alone, VASP made r²SCAN+rVV10 single points on the same structures for 1099 steps of smaller fragments without spin. Its barriers differed from our DFT code's by a mean 0.004 eV (0.6% of their mean size), and by at most 0.03."], "outcome": "The top is a saddle that was converged on DFT's forces, with a negative curvature along its mode. DFT relaxations from its two sides gave the structures before and after it. Those could stop at 0.05 eV/Å, so either may be a shelf and no true minimum. It's the highest point of a path of several stages, not all of which DFT followed.", "top_above_the_reactants_eV": {"rev-vdW-DF2": 2.01, "r²SCAN+rVV10": 2.03, "optB88-vdW": 2.03, "RPBE": 2.21, "range": "0.20 eV, 10% of their mean size (0.02 eV without RPBE)"}, "reaction_energy_eV": {"rev-vdW-DF2": 1.37, "r²SCAN+rVV10": 1.49, "optB88-vdW": 1.33, "RPBE": 1.46, "range": "0.16 eV, 11% of their mean size (0.16 eV without RPBE)", "signs": "agree"}, "rates": {"about": "By transition-state theory, at kT/h over the highest in free energy of the top and the two sides, with no tunnelling, diffusion or count of equivalent paths. Where two fragments meet, a constant is per site, and is to be multiplied by both coverages. The adsorbate's atoms vibrate harmonically on a rigid slab, with imaginary modes and those under 50 cm⁻¹ raised to that, which understates the entropy of what is loosely bound.", "°C": [200, 300, 400], "forward": {"rev-vdW-DF2_zero_point_change_to_the_top_eV": 0.06, "rev-vdW-DF2_prefactor_over_the_top_at_300_°C_per_s": "8.9e+11", "log10_rate_constant_per_s": {"rev-vdW-DF2": [-10.0, -6.2, -3.6], "r²SCAN+rVV10": [-10.3, -6.4, -3.7], "optB88-vdW": [-10.2, -6.4, -3.7], "RPBE": [-12.2, -8.0, -5.1], "range": [2.2, 1.8, 1.5], "range_without_RPBE": [0.3, 0.2, 0.1]}}, "backward": {"rev-vdW-DF2_zero_point_change_to_the_top_eV": -0.14, "rev-vdW-DF2_prefactor_over_the_top_at_300_°C_per_s": "5.4e+11", "log10_rate_constant_per_s": {"rev-vdW-DF2": [6.4, 7.4, 8.0], "r²SCAN+rVV10": [7.4, 8.2, 8.7], "optB88-vdW": [5.8, 6.8, 7.5], "RPBE": [5.2, 6.4, 7.2], "range": [2.2, 1.8, 1.5], "range_without_RPBE": [1.6, 1.4, 1.2]}}}, "in_rev-vdW-DF2": {"apart": {"Mo(OH)*": "Mo to 5 Mo", "H*": "H to 4 Mo", "Mo*": "Mo to 5 Mo", "H2O*": "O to 1 Mo"}, "along_the_path": {"before": {"eV_against_the_top_on_the_structures_mesh": -0.84, "parting_Mo1–O2_Å": 2.06, "forming_O2–H4_Å": 2.39, "bonded": "Mo to 5 Mo and 1 N; O to 1 Mo; H to 1 N"}, "top": {"eV_against_the_top_on_the_structures_mesh": 0.0, "parting_Mo1–O2_Å": 2.23, "forming_O2–H4_Å": 1.21, "bonded": "Mo to 5 Mo; O to 1 Mo; H to 1 N"}, "after": {"eV_against_the_top_on_the_structures_mesh": -0.84, "parting_Mo1–O2_Å": 2.23, "forming_O2–H4_Å": 0.98, "bonded": "Mo to 5 Mo"}}, "at_the_top": {"bonds_to_the_slab_Å": {"Mo1–Mo(s)": [2.4, 2.51, 2.64, 2.65, 3.19], "O2–Mo(s)": [2.39], "H4–N(s)": [1.35]}, "own_bonds_Å": {"Mo1–O2": 2.23, "O2–H3": 0.98, "O2–H4": 1.21}, "bader_charge_e": 0.09, "bader_charges_e": {"Mo1": 0.19, "O2": -1.21, "H3": 0.56, "H4": 0.54}, "work_function_eV": {"clean": 4.15, "with_it": 3.73}, "d_band_centre_of_the_bonded_atoms_when_clean_eV": -0.33, "largest_move_of_a_slab_atom_Å": 0.21, "wavenumbers_cm-1": "1154i 94 122 132 178 327 361 449 646 1117 1438 3590", "structure_Å": "Mo1 0.00 0.00 1.16; O2 -1.78 1.03 2.02; H3 -2.11 1.70 2.65; H4 -2.60 0.51 1.30; Mo(s) 0.16 0.05 -2.03; Mo(s) 1.67 1.51 -0.25; Mo(s) -1.31 -1.46 -0.23; Mo(s) 1.70 -1.45 -0.24; Mo(s) -1.26 1.66 -0.23; N(s) -3.02 0.02 0.12"}}, "run_times": ["a search for a fragment's poses with the learned potential PET-MAD (111 atoms): 211 s on 16 vCPUs (AMD EPYC).", "a search for a step's saddles with the learned potential PET-MAD (112 atoms): 4,080 s on 16 vCPUs (AMD EPYC).", "rev-vdW-DF2 search for a saddle and its ends in our DFT code, with the learned potential PET-MAD choosing the steps, 2 runs (112 atoms): 1,542 to 2,627 s each on 16 vCPUs (AMD EPYC, Intel Xeon).", "rev-vdW-DF2 relaxation of a slab in our DFT code (108 atoms): 56 s on 16 vCPUs (AMD EPYC).", "rev-vdW-DF2 single point on a slab in our DFT code, with a search for lower electronic states, 3 runs (108 to 112 atoms): 31 to 1,487 s each on 16 vCPUs (AMD EPYC, Intel Xeon).", "r²SCAN+rVV10 single point on a slab in our DFT code, with a search for lower electronic states, 2 runs (108 to 112 atoms): 227 to 245 s each on 16 vCPUs (AMD EPYC).", "optB88-vdW single point on a slab in our DFT code, with a search for lower electronic states, 2 runs (108 to 112 atoms): 85 to 95 s each on 16 vCPUs (AMD EPYC, Intel Xeon).", "RPBE single point on a slab in our DFT code, with a search for lower electronic states, 2 runs (108 to 112 atoms): 69 to 122 s each on 16 vCPUs (AMD EPYC, Intel Xeon).", "searches for saddles and their ends with a learned potential, and not DFT (112 atoms): 26 s on one shared H100.", "rev-vdW-DF2 force constants of an adsorbate by finite differences in our DFT code (112 atoms): 2,205 s on 16 vCPUs (Intel Xeon)."]}